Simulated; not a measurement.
{"material": "amorphous Al₀.₇Ti₀.₃O₁.₆₅ on monolayer WSe₂", "family": "amorphous insulators on monolayer channels", "design": {"channel": "WSe2", "host": "Al", "guest": "Ti", "share": 0.3, "nitrogen": 0}, "what": "one periodic stack of amorphous Al₀.₇Ti₀.₃O₁.₆₅ and monolayer WSe₂, with two interfaces", "formula": "Al36Ti16W12H8O90Se24", "method": "A stack is periodic, with one perfect trigonal prismatic sheet of 12 formula units between the two faces of a film of the insulator. The film was melted and quenched alone by the learned potential PET-MAD, with every mass set to 25 u, and four hydrogens on each face, which extra anions balance (two H₂O in an oxide). Restraints kept it within 21 Å, the anions apart, and each hydrogen on an anion near its face. That potential, with D3's dispersion, laid the sheet on the film and set the stack's height. Then r²SCAN+rVV10 relaxed its atoms for up to about eight steps at Γ, and r²SCAN at one other k-point lined up the sheet and the film's middle by the potentials at their atoms. The insulator's edges are medians over 6 cells of the glass alone, which PET-MAD quenched and r²SCAN relaxed. They are from PBE0 with 1/ε∞ of exact exchange, in one snapshot of PET-MAD's zero-point and 300 K vibrations. The sheet is cut from the 2H crystal, as r²SCAN+rVV10 relaxes that. Its edges are the free sheet's in HSE06, each moved as spin–orbit coupling moves r²SCAN's. The code is our DFT code, but for the crystal, the spin–orbit shifts and the glass's ε∞, which are VASP's.", "check_against_measurements": {"summary": "This method failed its check, against 20 barriers for holes by photoemission on MoS₂ and WS₂ of one or more layers. A change of insulator was 1.31 eV off (root mean square), where 0.5 was allowed and predicting no change gives 1.28. The values were 1.0 eV off, and the worst, one each of TiO₂ and ZnO, 2.5 eV. Three changes of channel on silica were 0.95 eV off, against 0.57. Six conduction edges by internal photoemission were from 0.4 eV too low to 1.4 eV too high. These figures are from before hydrogen was tethered to the anions in the melt. The channel's gap, which the barrier for electrons subtracts, is unchecked, as are the density, the permittivity and the bonds.", "properties": {}}, "caveats": ["The barriers rest on the dipoles of the film's faces, which the potential and the assumed amount of hydrogen set, and the standard errors leave that out. The potential feels no long-range field, and nothing keeps a film unpolarised. So a stack's barriers are for the film's middle, between faces whose own can differ by 2 eV. An insulator that is grown on a sheet may meet it quite differently, and its screening of the sheet's gap isn't included.", "A stack has a gap if r²SCAN gives it over 0.3 eV at its one k-point. The others are averaged in, and the mean is unsound if they are the majority.", "By our own rule, a cell is partly crystallised if its cations' strongest Bragg peak is over half a perfect crystal's. Glassy ones have 0.15 to 0.4 of it, and some lie between.", "The hybrid's gaps of these glasses can miss those of real films by about 2 eV either way. Silica's is 9.9 eV against a measured 8.9 (Afanas'ev and Stesmans, 2000).", "The quick quench leaves defects in some films, such as molecules of water, or silicon with under four anions."], "this_stack": {"electron_barrier_ev": 1.068, "hole_barrier_ev": 3.217, "r2scan_gap_at_one_k_point_ev": 1.683}, "mean_of_all_stacks": {"electron_barrier_ev": 0.297, "hole_barrier_ev": 3.999, "percent_with_a_gap": 87.5}, "partly_crystallised": false, "strongest_bragg_peak_of_the_cations": 0.204, "closest_pair_across_without_hydrogen": {"atoms": "Se–O", "angstrom": 3.07}, "hydrogens_on_no_anion": 0, "oxygens_with_two_or_more_hydrogens": 1, "quench_ps": 15.0, "structure_from_learned_potential": {"lattice_angstrom": [[11.424, 0.0, 0.0], [-5.712, 9.894, 0.0], [0.0, 0.0, 25.054]], "sites_fractional": [["W", 0.1458, 0.6645, 0.0675], ["Se", 0.8122, 0.3306, 0.0016], ["Se", 0.8135, 0.3319, 0.1343], ["W", 0.3122, 0.9976, 0.0676], ["Se", 0.9793, 0.6646, 0.0011], ["Se", 0.9793, 0.6645, 0.1342], ["W", 0.144, 0.1626, 0.0661], ["Se", 0.814, 0.8324, 0.0016], ["Se", 0.8126, 0.8307, 0.1341], ["W", 0.3125, 0.5, 0.066], ["Se", 0.9774, 0.1641, 0.0008], ["Se", 0.9805, 0.1653, 0.1337], ["W", 0.4788, 0.8311, 0.0682], ["Se", 0.1449, 0.4983, 0.0003], ["Se", 0.1473, 0.4983, 0.1335], ["W", 0.4802, 0.331, 0.0662], ["Se", 0.1456, 0.9961, 0.0006], ["Se", 0.1459, 0.9988, 0.1337], ["W", 0.6471, 0.6649, 0.0673], ["Se", 0.3125, 0.3312, 0.9999], ["Se", 0.3107, 0.3315, 0.13], ["W", 0.8133, 0.9982, 0.0681], ["Se", 0.4814, 0.667, 0.0007], ["Se", 0.4794, 0.6633, 0.1333], ["W", 0.6459, 0.1651, 0.0684], ["Se", 0.3132, 0.8313, 0.0014], ["Se", 0.3121, 0.8311, 0.1342], ["W", 0.8132, 0.4979, 0.0676], ["Se", 0.4798, 0.1632, 0.0011], ["Se", 0.4785, 0.1657, 0.1339], ["W", 0.9797, 0.8312, 0.0678], ["Se", 0.6477, 0.4987, 0.0006], ["Se", 0.6447, 0.4967, 0.1331], ["W", 0.9797, 0.3319, 0.0674], ["Se", 0.6456, 0.9979, 0.0029], ["Se", 0.6462, 0.998, 0.1347], ["Al", 0.0933, 0.7279, 0.6296], ["O", 0.9793, 0.6295, 0.3697], ["O", 0.2194, 0.3158, 0.7958], ["Al", 0.2422, 0.5812, 0.2936], ["O", 0.764, 0.1803, 0.4818], ["O", 0.5151, 0.8827, 0.4551], ["O", 0.0034, 0.1281, 0.7158], ["O", 0.6678, 0.867, 0.53], ["O", 0.6815, 0.4125, 0.6231], ["Al", 0.057, 0.2153, 0.655], ["Al", 0.8276, 0.2453, 0.4056], ["Ti", 0.1461, 0.5199, 0.4212], ["O", 0.421, 0.4235, 0.6206], ["Al", 0.6, 0.004, 0.7326], ["Al", 0.6516, 0.4204, 0.757], ["Ti", 0.4226, 0.6802, 0.7387], ["Ti", 0.3251, 0.4506, 0.4926], ["Al", 0.1261, 0.166, 0.5129], ["Al", 0.5144, 0.3536, 0.6405], ["O", 0.7089, 0.7292, 0.8761], ["Al", 0.3097, 0.0361, 0.4846], ["O", 0.6999, 0.3815, 0.4885], ["O", 0.2594, 0.7886, 0.6549], ["O", 0.3552, 0.1011, 0.4209], ["O", 0.4035, 0.3401, 0.2434], ["Ti", 0.799, 0.0983, 0.8471], ["O", 0.4409, 0.8544, 0.743], ["Al", 0.0335, 0.768, 0.52], ["O", 0.5918, 0.5107, 0.7953], ["O", 0.116, 0.6189, 0.2657], ["O", 0.1091, 0.4836, 0.3409], ["O", 0.9637, 0.3912, 0.7451], ["O", 0.3948, 0.4998, 0.7184], ["Al", 0.4404, 0.1329, 0.6982], ["O", 0.1783, 0.5192, 0.494], ["O", 0.2378, 0.0989, 0.5328], ["Al", 0.3579, 0.7387, 0.617], ["Ti", 0.6568, 0.3348, 0.3456], ["O", 0.0764, 0.7424, 0.7388], ["O", 0.4434, 0.3969, 0.4702], ["O", 0.6592, 0.9226, 0.3584], ["O", 0.4147, 0.6069, 0.8067], ["O", 0.6985, 0.0838, 0.5751], ["O", 0.3079, 0.9896, 0.7337], ["O", 0.661, 0.1563, 0.8912], ["Al", 0.3397, 0.2649, 0.3089], ["Al", 0.773, 0.0479, 0.6294], ["Al", 0.8457, 0.9281, 0.525], ["O", 0.1651, 0.8722, 0.4757], ["O", 0.7146, 0.34, 0.801], ["O", 0.9089, 0.8692, 0.7008], ["O", 0.9376, 0.3972, 0.5434], ["O", 0.8378, 0.3388, 0.3422], ["Ti", 0.5619, 0.9586, 0.5244], ["O", 0.2342, 0.6267, 0.7328], ["Al", 0.8818, 0.4592, 0.4863], ["Ti", 0.3915, 0.4472, 0.7849], ["O", 0.4432, 0.4561, 0.3278], ["O", 0.5114, 0.3118, 0.7159], ["O", 0.191, 0.2616, 0.3314], ["O", 0.982, 0.5576, 0.8362], ["Ti", 0.0711, 0.1679, 0.3811], ["Ti", 0.3428, 0.0378, 0.3561], ["Ti", 0.5993, 0.7193, 0.4811], ["O", 0.9601, 0.6359, 0.4729], ["O", 0.9072, 0.2777, 0.8498], ["Al", 0.8347, 0.5118, 0.652], ["Ti", 0.7833, 0.6662, 0.2926], ["O", 0.6856, 0.7981, 0.7636], ["Al", 0.7077, 0.6922, 0.8085], ["O", 0.8323, 0.9369, 0.607], ["O", 0.4695, 0.2274, 0.3304], ["Al", 0.9097, 0.7194, 0.7205], ["O", 0.8971, 0.0505, 0.8011], ["O", 0.6366, 0.6289, 0.2518], ["O", 0.4469, 0.614, 0.5189], ["Al", 0.8327, 0.9522, 0.7372], ["O", 0.444, 0.6876, 0.6612], ["O", 0.4815, 0.0804, 0.505], ["Ti", 0.266, 0.0118, 0.8051], ["O", 0.1616, 0.388, 0.6707], ["O", 0.0903, 0.6791, 0.5627], ["Al", 0.0758, 0.1595, 0.7798], ["O", 0.5766, 0.1133, 0.6953], ["Al", 0.1112, 0.5299, 0.5551], ["Al", 0.4619, 0.518, 0.2609], ["O", 0.4303, 0.9426, 0.3489], ["Al", 0.2613, 0.8049, 0.7249], ["O", 0.4317, 0.8574, 0.5677], ["Al", 0.2381, 0.0795, 0.6025], ["O", 0.9856, 0.9908, 0.3525], ["O", 0.9554, 0.7979, 0.2742], ["O", 0.2469, 0.5686, 0.5995], ["Al", 0.0756, 0.9263, 0.316], ["O", 0.1421, 0.0567, 0.7994], ["O", 0.2101, 0.3268, 0.5394], ["O", 0.393, 0.1675, 0.6352], ["O", 0.9497, 0.1088, 0.5242], ["O", 0.1375, 0.905, 0.6166], ["O", 0.921, 0.2066, 0.6189], ["O", 0.7677, 0.746, 0.3525], ["O", 0.3788, 0.6703, 0.3398], ["Al", 0.6239, 0.2066, 0.4708], ["O", 0.4352, 0.1392, 0.8268], ["O", 0.1016, 0.1014, 0.623], ["O", 0.7275, 0.9938, 0.6961], ["O", 0.9519, 0.4053, 0.4347], ["O", 0.5366, 0.6855, 0.411], ["O", 0.7835, 0.4998, 0.2958], ["O", 0.6516, 0.4454, 0.3924], ["O", 0.9016, 0.1478, 0.3889], ["O", 0.8772, 0.7212, 0.7938], ["O", 0.0069, 0.5394, 0.6527], ["Al", 0.4143, 0.5512, 0.3737], ["O", 0.1397, 0.1634, 0.444], ["Ti", 0.4888, 0.8367, 0.3836], ["O", 0.7777, 0.9865, 0.9014], ["O", 0.6867, 0.6284, 0.4869], ["Al", 0.0295, 0.7218, 0.8085], ["O", 0.7918, 0.537, 0.7188], ["Al", 0.3352, 0.4988, 0.6449], ["Al", 0.0993, 0.7528, 0.417], ["Ti", 0.8038, 0.9069, 0.3822], ["Al", 0.8935, 0.3871, 0.8044], ["O", 0.6562, 0.0707, 0.7975], ["O", 0.2372, 0.0701, 0.3], ["Al", 0.6012, 0.1774, 0.8294], ["Al", 0.0883, 0.4823, 0.7002], ["Al", 0.6171, 0.4672, 0.4598], ["O", 0.8122, 0.887, 0.4526], ["O", 0.9228, 0.7002, 0.6447], ["Al", 0.8652, 0.2093, 0.5447], ["O", 0.1572, 0.8824, 0.3661], ["O", 0.218, 0.6965, 0.4166], ["O", 0.182, 0.844, 0.8354], ["O", 0.3291, 0.5454, 0.246], ["Ti", 0.9596, 0.5153, 0.3216], ["O", 0.944, 0.8481, 0.5461], ["O", 0.6517, 0.2101, 0.4014], ["O", 0.2742, 0.4603, 0.4167], ["Ti", 0.9622, 0.8983, 0.626], ["O", 0.6407, 0.1677, 0.2814], ["H", 0.7289, 0.1786, 0.288], ["H", 0.5778, 0.0815, 0.2978], ["H", 0.1208, 0.6763, 0.2368], ["H", 0.3576, 0.2985, 0.2106], ["H", 0.7602, 0.8939, 0.893], ["H", 0.0418, 0.5595, 0.8638], ["H", 0.6273, 0.6801, 0.8964], ["H", 0.599, 0.0925, 0.9168]]}, "structure_after_r2scan": {"lattice_angstrom": [[11.424, 0.0, 0.0], [-5.712, 9.894, 0.0], [0.0, 0.0, 25.054]], "sites_fractional": [["W", 0.1254, 0.6563, 0.0679], ["Se", 0.7929, 0.3238, 0.0016], ["Se", 0.7936, 0.3242, 0.1349], ["W", 0.2925, 0.9906, 0.0679], ["Se", 0.9592, 0.6569, 0.0012], ["Se", 0.959, 0.6566, 0.1349], ["W", 0.1235, 0.1547, 0.0666], ["Se", 0.7941, 0.8247, 0.0017], ["Se", 0.7925, 0.8231, 0.1348], ["W", 0.2928, 0.4924, 0.0666], ["Se", 0.9574, 0.1564, 0.0007], ["Se", 0.9598, 0.157, 0.1345], ["W", 0.4593, 0.8233, 0.0683], ["Se", 0.1249, 0.4907, 0.0004], ["Se", 0.1272, 0.4904, 0.1344], ["W", 0.46, 0.3233, 0.0667], ["Se", 0.1255, 0.9887, 0.0006], ["Se", 0.1259, 0.9909, 0.1345], ["W", 0.6267, 0.6569, 0.0675], ["Se", 0.2919, 0.3234, 0.0002], ["Se", 0.29, 0.3231, 0.131], ["W", 0.7928, 0.9905, 0.0681], ["Se", 0.461, 0.6588, 0.0005], ["Se", 0.46, 0.6561, 0.134], ["W", 0.6258, 0.1573, 0.0684], ["Se", 0.2927, 0.8234, 0.0015], ["Se", 0.2922, 0.8236, 0.1347], ["W", 0.7928, 0.4903, 0.0679], ["Se", 0.4596, 0.1559, 0.0008], ["Se", 0.4588, 0.1578, 0.1346], ["W", 0.9598, 0.8236, 0.0681], ["Se", 0.6272, 0.4907, 0.0005], ["Se", 0.6251, 0.4894, 0.134], ["W", 0.96, 0.3239, 0.0678], ["Se", 0.6252, 0.9898, 0.0024], ["Se", 0.6259, 0.9903, 0.1351], ["Al", 0.0973, 0.7287, 0.6301], ["O", 0.9859, 0.6338, 0.3693], ["O", 0.222, 0.3162, 0.7955], ["Al", 0.2482, 0.5855, 0.2933], ["O", 0.7702, 0.1828, 0.4816], ["O", 0.5209, 0.8868, 0.4551], ["O", 0.0062, 0.1298, 0.7158], ["O", 0.6748, 0.869, 0.5293], ["O", 0.6865, 0.413, 0.6232], ["Al", 0.0617, 0.2173, 0.6554], ["Al", 0.834, 0.2482, 0.4049], ["Ti", 0.1519, 0.5239, 0.4204], ["O", 0.4263, 0.425, 0.6215], ["Al", 0.6037, 0.0041, 0.7323], ["Al", 0.6553, 0.4208, 0.757], ["Ti", 0.4252, 0.6799, 0.7396], ["Ti", 0.3317, 0.4551, 0.4915], ["Al", 0.1327, 0.1699, 0.5115], ["Al", 0.519, 0.3537, 0.6404], ["O", 0.7066, 0.7292, 0.8754], ["Al", 0.3159, 0.0385, 0.4847], ["O", 0.7058, 0.3832, 0.4879], ["O", 0.263, 0.7889, 0.6552], ["O", 0.3619, 0.1051, 0.4214], ["O", 0.409, 0.3438, 0.2427], ["Ti", 0.801, 0.0983, 0.8478], ["O", 0.4442, 0.8545, 0.7433], ["Al", 0.0389, 0.7693, 0.5198], ["O", 0.5955, 0.5112, 0.7951], ["O", 0.1238, 0.6253, 0.2662], ["O", 0.1152, 0.4876, 0.3409], ["O", 0.9675, 0.3918, 0.7452], ["O", 0.3992, 0.5015, 0.7195], ["Al", 0.4433, 0.1331, 0.6984], ["O", 0.1862, 0.5249, 0.4934], ["O", 0.2421, 0.1009, 0.5326], ["Al", 0.362, 0.7396, 0.6172], ["Ti", 0.6648, 0.3379, 0.3447], ["O", 0.0797, 0.7434, 0.7391], ["O", 0.4506, 0.4023, 0.4686], ["O", 0.6654, 0.9244, 0.3583], ["O", 0.4173, 0.6065, 0.8077], ["O", 0.7046, 0.0851, 0.5748], ["O", 0.31, 0.9892, 0.7333], ["O", 0.6639, 0.1555, 0.8902], ["Al", 0.3461, 0.2681, 0.3081], ["Al", 0.7789, 0.0505, 0.6294], ["Al", 0.8529, 0.9311, 0.5244], ["O", 0.1712, 0.8744, 0.4759], ["O", 0.7185, 0.3397, 0.8004], ["O", 0.9128, 0.8705, 0.7007], ["O", 0.9445, 0.3997, 0.543], ["O", 0.8458, 0.3441, 0.3422], ["Ti", 0.5677, 0.9594, 0.5243], ["O", 0.2381, 0.6278, 0.7334], ["Al", 0.8877, 0.461, 0.4859], ["Ti", 0.3948, 0.4477, 0.7861], ["O", 0.45, 0.4595, 0.3279], ["O", 0.5156, 0.3121, 0.7156], ["O", 0.1968, 0.2651, 0.3303], ["O", 0.9839, 0.5578, 0.8358], ["Ti", 0.0761, 0.171, 0.3797], ["Ti", 0.3498, 0.0426, 0.3563], ["Ti", 0.6058, 0.7194, 0.4815], ["O", 0.9665, 0.6376, 0.4727], ["O", 0.9109, 0.2775, 0.8498], ["Al", 0.8391, 0.5131, 0.6524], ["Ti", 0.7892, 0.6683, 0.2924], ["O", 0.6877, 0.7975, 0.7629], ["Al", 0.71, 0.6926, 0.8082], ["O", 0.8377, 0.939, 0.6067], ["O", 0.4755, 0.2309, 0.3307], ["Al", 0.9133, 0.7211, 0.7208], ["O", 0.8986, 0.0492, 0.8011], ["O", 0.643, 0.6323, 0.252], ["O", 0.4535, 0.6165, 0.5198], ["Al", 0.8357, 0.9525, 0.7371], ["O", 0.4466, 0.687, 0.6617], ["O", 0.4874, 0.0827, 0.5054], ["Ti", 0.2687, 0.0132, 0.8047], ["O", 0.1668, 0.39, 0.6712], ["O", 0.0956, 0.6812, 0.5629], ["Al", 0.0768, 0.16, 0.78], ["O", 0.5785, 0.112, 0.695], ["Al", 0.118, 0.5331, 0.5544], ["Al", 0.468, 0.5211, 0.2608], ["O", 0.4368, 0.9463, 0.3495], ["Al", 0.265, 0.806, 0.7252], ["O", 0.4375, 0.8576, 0.5679], ["Al", 0.2419, 0.0815, 0.6025], ["O", 0.9904, 0.9928, 0.3517], ["O", 0.9612, 0.8001, 0.2744], ["O", 0.2511, 0.5696, 0.5995], ["Al", 0.0821, 0.9293, 0.3157], ["O", 0.1434, 0.0562, 0.7981], ["O", 0.2168, 0.3305, 0.5384], ["O", 0.3967, 0.1682, 0.6352], ["O", 0.9566, 0.112, 0.5238], ["O", 0.1416, 0.9067, 0.617], ["O", 0.9268, 0.2091, 0.6186], ["O", 0.7732, 0.7456, 0.3532], ["O", 0.3848, 0.674, 0.3399], ["Al", 0.6293, 0.2078, 0.4703], ["O", 0.4394, 0.1422, 0.8243], ["O", 0.1062, 0.1031, 0.6238], ["O", 0.7313, 0.9945, 0.6957], ["O", 0.9582, 0.4079, 0.4345], ["O", 0.5412, 0.6868, 0.412], ["O", 0.7892, 0.5011, 0.295], ["O", 0.662, 0.45, 0.3917], ["O", 0.9067, 0.1502, 0.388], ["O", 0.8809, 0.7235, 0.794], ["O", 0.0113, 0.5414, 0.6535], ["Al", 0.4201, 0.5543, 0.3735], ["O", 0.1455, 0.1672, 0.4427], ["Ti", 0.4949, 0.8398, 0.3835], ["O", 0.7806, 0.9866, 0.902], ["O", 0.6942, 0.6299, 0.4875], ["Al", 0.033, 0.7233, 0.8089], ["O", 0.7955, 0.5388, 0.7189], ["Al", 0.3398, 0.5002, 0.645], ["Al", 0.1061, 0.7569, 0.4166], ["Ti", 0.8098, 0.9071, 0.3818], ["Al", 0.8971, 0.387, 0.8046], ["O", 0.6598, 0.0708, 0.797], ["O", 0.2434, 0.0738, 0.3002], ["Al", 0.6042, 0.1773, 0.8288], ["Al", 0.0922, 0.4834, 0.7006], ["Al", 0.6245, 0.4699, 0.4586], ["O", 0.8205, 0.8895, 0.4523], ["O", 0.9266, 0.7015, 0.6446], ["Al", 0.8712, 0.2116, 0.5443], ["O", 0.1638, 0.8872, 0.3663], ["O", 0.2252, 0.7009, 0.4162], ["O", 0.1871, 0.8458, 0.8348], ["O", 0.3347, 0.5479, 0.2466], ["Ti", 0.9659, 0.5201, 0.3206], ["O", 0.9501, 0.8504, 0.5459], ["O", 0.6582, 0.2124, 0.4009], ["O", 0.2794, 0.4632, 0.416], ["Ti", 0.9668, 0.8993, 0.6259], ["O", 0.6474, 0.1697, 0.2836], ["H", 0.7349, 0.1772, 0.2875], ["H", 0.584, 0.0826, 0.2993], ["H", 0.1281, 0.6822, 0.2371], ["H", 0.3575, 0.3052, 0.2106], ["H", 0.7599, 0.8931, 0.8932], ["H", 0.0291, 0.5578, 0.8684], ["H", 0.6246, 0.6781, 0.8955], ["H", 0.6059, 0.0925, 0.9168]]}, "definitions": "The barrier for holes is the channel's valence edge less the insulator's, and that for electrons is the insulator's conduction edge less the channel's. By our own rule, the glass's valence edge passes over one filled level for every 20 anions, which in oxides usually puts it 0.2 to 0.7 eV under the highest, and with nitrogen can put it further. Its conduction edge passes over up to as many empty levels that are spread over fewer than ten atoms.", "run_times": ["r²SCAN and HSE06 on the channel in our DFT code, 2 runs (3 to 12 atoms): 24 to 45 s each on 16 vCPUs (AMD EPYC, Intel Xeon).", "melt, quench and vibrations of the glass with PET-MAD, 6 runs (114 atoms): 2,612 to 3,048 s each on 4 vCPUs (AMD EPYC).", "r²SCAN relaxation of the glass in our DFT code, 6 runs (114 atoms): 104 to 600 s each on 16 vCPUs (AMD EPYC, Intel Xeon).", "levels of the glass in our DFT code, once with HSE06 and twice with dielectric-dependent PBE0, 6 runs (114 atoms): 201 to 953 s each on 16 vCPUs (AMD EPYC).", "melt and quench of the film with PET-MAD, 16 runs (150 atoms): 995 to 2,243 s each on 4 vCPUs (AMD EPYC, Intel Xeon).", "relaxation of the sheet on the film with PET-MAD and D3, 16 runs (186 atoms): 412 to 1,109 s each on 4 vCPUs (AMD EPYC).", "r²SCAN+rVV10 relaxation of the stack in our DFT code, 16 runs (186 atoms): 77 to 430 s each on 16 vCPUs (AMD EPYC, Intel Xeon)."]}